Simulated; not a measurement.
{"material": "amorphous SiO₂/largely crystalline HfO₂ with an oxide layer of 75% Sn and 25% W", "family": "dipole layers between amorphous silica and largely crystalline hafnia", "design": {"dopant": "Sn", "codopant": "W", "share": 25}, "added_cations_1e14_per_cm2": {"Sn": 5.44, "W": 1.81}, "method": "Learned potentials made this structure. NEP89 quenched the two films, and PET-MAD relaxed them, and then, with every mass set to 25 u, melted the middle of the stack at 5000 K, held it at 3200 K for 4.5 ps, cooled it to 1400 K in 9 ps and then to 100 K, and relaxed it. r²SCAN at 500 eV (PAW, Γ point, dipole correction) then relaxed it for up to 12 steps, towards 0.12 eV/Å. Atoms tagged 0 stayed where the potentials put them, and those tagged 2 moved as one body. The undoped stacks' and crystalline oxides' values were calculated beforehand in the DFT code, with the same PAW files. A threshold shift is the vacuum step of a blank, which is the same stack with a layer of HfO₂, less this stack's.", "check_against_measurements": "This method missed its check: for six elements, differences between mean shifts were 0.32 V off, where 0.25 was allowed and predicting no change gives 0.44. That supports a large change's direction, and not its size. The other quantities are unchecked. No measured shift was compared for Sn. No measured shift was compared for W.", "limits": "There is no silicon channel, gate metal or fixed charge, and the layer was put at the interface by hand. The potentials have no explicit long-range electrostatics. PET-MAD's energies favour large dipoles more than r²SCAN's do, so it probably exaggerates differences between layers. The slab's free faces can set its gap. The melt's height is fixed by an assumed volume for each oxide, which the added thickness mostly repeats.", "note": "This is one small glass. Its step scatters from glass to glass by 0.6 to 1.2 V, depending on the layer, so only the mean of many is a prediction. A state's shares are as the DFT code divides it among the atoms, and another division would give other shares.", "zero_of_the_shifts": "The blank only adds HfO₂ to HfO₂, which should shift nothing, yet its vacuum step lies 0.26 ± 0.05 V from that of the stack with no layer, for an unknown cause. So the zero of these shifts is unsure by about that much, and those from the blank were mostly more negative than the measured ones. This layer's mean shift is negative from the blank and positive from the stack with no layer, so the calculation doesn't show which way it moves a threshold.", "threshold_shift_of_all_cells_V": {"mean": -0.111, "standard_error": 0.076, "cells": 116, "mean_from_the_stack_with_no_layer": 0.153}, "r2SCAN": {"vacuum_step_hafnia_less_silica_eV": 0.78, "slab_gap_eV": 1.06, "highest_filled_state_shares": {"O": 0.96, "Si": 0.0, "Hf": 0.04, "Sn": 0.0, "W": 0.0}, "lowest_empty_state_shares": {"O": 0.55, "Si": 0.03, "Hf": 0.01, "Sn": 0.4, "W": 0.02}, "threshold_shift_V": -2.605, "largest_force_left_eV_per_angstrom": 0.088, "dopants": {"Sn": {"effective_coordination_number": 4.61, "oxygen_bond_angstrom": 2.015, "share_of_its_oxygens_on_Si": 0.43, "share_of_its_oxygens_on_Hf": 0.43}, "W": {"effective_coordination_number": 4.25, "oxygen_bond_angstrom": 1.808, "share_of_its_oxygens_on_Si": 0.22, "share_of_its_oxygens_on_Hf": 0.33}}, "Si_O_Si_bridges": 40, "oxygens_on_one_Si": 16, "O_O_bonds": 0}, "structure_from_the_learned_potentials": {"cell_angstrom": [10.5, 10.5, 30.0], "elements": "O Si O O O O O O Si Si O O O Si O O O Si O O Si O O O Si Si O Si Si Si Si O O O O O O Si Si O Si O Si O O O O O Si Si O O O Si O O O Si O O Si O Si O O Si Si O O O O O Hf O O O Hf O O O O O O O O O Hf O Hf O O O O O O O Hf O O O O O Hf O Hf O O O Hf O Hf Hf Hf O O O Hf O Hf Hf O O O Hf Hf O Hf O Hf O O Hf O O O Hf O Hf Hf Hf O Hf O O Sn O O O O O O O O O O O O Sn O O W Sn Sn O Sn Sn O W O O", "tags": "11000011000111110101000110110001100010001001010111000100100101010110100021211122221122221212212211122111121222221212111121122122212211111212211111111111111111111111111111", "positions_angstrom": [[10.055, 5.476, 14.229], [0.789, 1.117, 9.423], [7.84, 9.416, 5.842], [8.157, 5.403, 7.631], [1.144, 0.239, 6.088], [3.814, 4.537, 5.829], [6.133, 8.6, 10.456], [6.513, 0.858, 9.989], [5.002, 1.686, 6.364], [2.759, 5.348, 6.792], [5.724, 2.92, 5.618], [5.122, 3.227, 10.011], [4.204, 10.162, 9.866], [3.195, 0.101, 11.028], [7.209, 6.232, 10.448], [5.68, 7.038, 12.545], [7.448, 3.324, 9.139], [3.575, 8.044, 17.521], [1.737, 1.59, 8.21], [1.284, 1.384, 12.736], [8.158, 5.497, 6.003], [0.932, 2.723, 5.89], [3.029, 6.828, 6.21], [9.242, 4.863, 10.113], [10.286, 7.917, 11.89], [9.995, 9.21, 8.894], [10.109, 8.507, 10.358], [0.244, 2.419, 11.984], [6.322, 9.556, 6.408], [4.019, 7.942, 6.826], [8.679, 4.283, 8.681], [9.025, 6.909, 12.034], [0.967, 6.761, 12.264], [1.177, 5.092, 6.69], [6.14, 9.698, 8.026], [0.122, 8.522, 5.846], [1.291, 5.271, 19.124], [4.744, 5.787, 8.688], [5.435, 4.437, 6.073], [9.903, 0.354, 8.944], [8.409, 5.613, 11.31], [5.652, 0.36, 5.747], [0.051, 3.935, 6.468], [7.672, 2.166, 14.738], [9.838, 3.474, 7.863], [4.84, 6.016, 10.28], [8.956, 8.503, 7.882], [5.112, 4.21, 12.732], [0.848, 6.626, 18.276], [6.232, 2.281, 9.227], [4.578, 7.365, 8.262], [5.369, 8.294, 5.994], [9.338, 4.465, 5.514], [5.927, 7.062, 10.969], [8.583, 6.984, 5.603], [2.973, 9.179, 6.735], [0.345, 2.338, 10.387], [1.333, 9.26, 6.692], [5.412, 1.902, 7.909], [0.151, 4.012, 12.392], [9.041, 8.372, 6.26], [1.409, 10.496, 15.136], [1.845, 1.586, 6.591], [2.104, 4.855, 13.932], [5.596, 4.886, 7.635], [0.804, 5.4, 13.17], [5.788, 9.914, 9.58], [3.397, 1.702, 6.181], [7.606, 6.847, 14.693], [3.217, 5.222, 8.374], [0.969, 8.95, 8.249], [6.674, 5.241, 5.374], [6.521, 7.786, 24.2], [0.144, 2.615, 14.778], [10.477, 6.047, 24.573], [10.188, 7.479, 19.068], [8.073, 6.382, 19.336], [9.363, 2.632, 20.978], [2.419, 9.543, 24.62], [5.224, 9.534, 24.569], [2.738, 4.288, 22.796], [0.018, 4.299, 22.61], [6.71, 2.002, 17.171], [5.515, 0.33, 19.545], [2.42, 6.037, 24.614], [7.993, 0.789, 22.809], [6.519, 0.786, 24.196], [7.665, 9.539, 24.626], [2.547, 3.473, 18.499], [0.024, 0.79, 22.613], [4.025, 9.338, 21.016], [10.47, 2.55, 24.564], [2.743, 0.788, 22.805], [2.996, 4.407, 16.67], [5.274, 7.78, 22.611], [7.996, 7.793, 22.815], [9.014, 3.539, 14.102], [7.857, 4.671, 12.585], [3.441, 2.224, 14.553], [5.267, 4.285, 22.604], [2.413, 2.542, 24.615], [6.752, 3.067, 19.6], [10.359, 1.207, 19.846], [3.423, 1.636, 18.446], [8.966, 9.067, 18.477], [0.026, 7.804, 22.62], [4.138, 7.063, 16.346], [7.99, 4.294, 22.803], [3.858, 6.037, 23.087], [7.661, 2.539, 24.615], [9.108, 6.043, 23.099], [1.27, 4.291, 24.193], [1.927, 0.388, 17.577], [5.273, 0.782, 22.608], [1.768, 0.262, 19.664], [5.223, 6.03, 24.565], [3.751, 0.728, 20.294], [9.087, 2.048, 18.436], [5.337, 7.729, 20.508], [10.358, 4.354, 20.48], [5.218, 2.538, 24.562], [1.16, 2.846, 19.854], [7.363, 8.232, 19.714], [1.276, 7.793, 24.203], [1.27, 0.792, 24.198], [4.152, 6.068, 20.984], [3.859, 9.538, 23.092], [7.666, 6.036, 24.624], [9.103, 2.543, 23.09], [9.216, 5.934, 21.002], [10.475, 9.551, 24.584], [3.854, 2.539, 23.085], [0.011, 10.288, 17.975], [0.33, 6.218, 16.777], [8.734, 10.454, 20.064], [7.904, 3.609, 17.765], [6.743, 5.306, 17.889], [6.516, 4.287, 24.192], [7.196, 1.102, 19.157], [9.112, 9.543, 23.104], [2.744, 7.791, 22.808], [5.318, 4.329, 20.504], [4.004, 2.66, 20.929], [6.558, 5.924, 20.529], [10.252, 0.362, 13.972], [9.205, 4.7, 18.8], [8.754, 10.324, 15.121], [5.826, 0.081, 15.142], [2.692, 4.211, 11.205], [1.508, 2.351, 17.031], [1.739, 0.175, 10.359], [4.662, 7.851, 18.687], [9.355, 1.817, 12.658], [8.326, 7.45, 17.377], [3.74, 1.567, 11.679], [5.597, 4.636, 15.278], [3.313, 9.574, 17.047], [9.053, 6.325, 15.903], [2.136, 7.565, 18.103], [7.592, 10.256, 17.494], [4.139, 3.382, 11.529], [6.31, 5.676, 13.808], [1.974, 3.386, 15.312], [8.565, 4.323, 15.954], [2.856, 0.524, 13.882], [4.876, 5.346, 16.963], [3.231, 9.753, 12.424], [7.252, 0.73, 15.833], [10.356, 9.162, 12.899], [4.305, 4.503, 18.741]]}, "structure_after_r2SCAN": {"cell_angstrom": [10.5, 10.5, 30.0], "elements": "O Si O O O O O O Si Si O O O Si O O O Si O O Si O O O Si Si O Si Si Si Si O O O O O O Si Si O Si O Si O O O O O Si Si O O O Si O O O Si O O Si O Si O O Si Si O O O O O Hf O O O Hf O O O O O O O O O Hf O Hf O O O O O O O Hf O O O O O Hf O Hf O O O Hf O Hf Hf Hf O O O Hf O Hf Hf O O O Hf Hf O Hf O Hf O O Hf O O O Hf O Hf Hf Hf O Hf O O Sn O O O O O O O O O O O O Sn O O W Sn Sn O Sn Sn O W O O", "tags": "11000011000111110101000110110001100010001001010111000100100101010110100021211122221122221212212211122111121222221212111121122122212211111212211111111111111111111111111111", "positions_angstrom": [[10.052, 5.643, 14.154], [0.774, 1.141, 9.432], [7.84, 9.416, 5.842], [8.157, 5.403, 7.631], [1.144, 0.239, 6.088], [3.814, 4.537, 5.829], [6.103, 8.652, 10.444], [6.494, 0.879, 9.986], [5.002, 1.686, 6.364], [2.759, 5.348, 6.792], [5.724, 2.92, 5.618], [5.118, 3.248, 10.039], [4.166, 10.184, 9.864], [3.17, 0.133, 11.048], [7.206, 6.342, 10.389], [5.605, 7.108, 12.496], [7.448, 3.324, 9.139], [3.458, 8.398, 17.339], [1.737, 1.59, 8.21], [1.244, 1.492, 12.69], [8.158, 5.497, 6.003], [0.932, 2.723, 5.89], [3.029, 6.828, 6.21], [9.222, 4.925, 10.079], [10.251, 8.034, 11.898], [9.995, 9.21, 8.894], [10.096, 8.564, 10.356], [0.232, 2.559, 11.943], [6.322, 9.556, 6.408], [4.019, 7.942, 6.826], [8.679, 4.283, 8.681], [9.018, 6.99, 11.989], [0.966, 6.932, 12.228], [1.177, 5.092, 6.69], [6.14, 9.698, 8.026], [0.122, 8.522, 5.846], [1.198, 5.648, 19.003], [4.744, 5.787, 8.688], [5.435, 4.437, 6.073], [9.903, 0.354, 8.944], [8.394, 5.711, 11.258], [5.652, 0.36, 5.747], [0.051, 3.935, 6.468], [7.531, 2.45, 14.58], [9.838, 3.474, 7.863], [4.848, 6.021, 10.271], [8.956, 8.503, 7.882], [5.17, 4.246, 12.72], [0.753, 6.99, 18.15], [6.208, 2.307, 9.244], [4.578, 7.365, 8.262], [5.369, 8.294, 5.994], [9.338, 4.465, 5.514], [5.9, 7.116, 10.938], [8.583, 6.984, 5.603], [2.973, 9.179, 6.735], [0.34, 2.403, 10.342], [1.333, 9.26, 6.692], [5.412, 1.902, 7.909], [0.168, 4.169, 12.298], [9.041, 8.372, 6.26], [1.295, 10.674, 15.091], [1.845, 1.586, 6.591], [2.11, 5.029, 13.836], [5.596, 4.886, 7.635], [0.796, 5.556, 13.1], [5.752, 9.954, 9.573], [3.397, 1.702, 6.181], [7.586, 7.026, 14.53], [3.217, 5.222, 8.374], [0.969, 8.95, 8.249], [6.674, 5.241, 5.374], [6.373, 8.182, 24.042], [0.107, 2.806, 14.683], [10.329, 6.443, 24.416], [10.074, 7.842, 18.906], [7.952, 6.739, 19.204], [9.222, 3.022, 20.822], [2.271, 9.939, 24.463], [5.076, 9.931, 24.412], [2.59, 4.684, 22.639], [-0.13, 4.695, 22.452], [6.558, 2.331, 16.999], [5.401, 0.658, 19.419], [2.272, 6.434, 24.457], [7.845, 1.185, 22.651], [6.371, 1.182, 24.039], [7.517, 9.936, 24.469], [2.463, 3.777, 18.427], [-0.124, 1.186, 22.456], [3.885, 9.693, 20.855], [10.321, 2.947, 24.406], [2.595, 1.184, 22.648], [2.91, 4.67, 16.574], [5.126, 8.176, 22.454], [7.848, 8.189, 22.658], [8.992, 3.741, 14.035], [7.828, 4.787, 12.516], [3.351, 2.435, 14.333], [5.119, 4.681, 22.446], [2.265, 2.938, 24.458], [6.596, 3.418, 19.435], [10.235, 1.539, 19.791], [3.32, 1.94, 18.345], [8.837, 9.412, 18.323], [-0.122, 8.2, 22.463], [3.967, 7.389, 16.162], [7.842, 4.69, 22.646], [3.71, 6.433, 22.929], [7.512, 2.936, 24.457], [8.96, 6.439, 22.942], [1.122, 4.688, 24.036], [1.818, 0.682, 17.534], [5.125, 1.178, 22.451], [1.663, 0.614, 19.612], [5.074, 6.427, 24.408], [3.661, 1.098, 20.208], [8.92, 2.383, 18.319], [5.186, 8.103, 20.358], [10.241, 4.729, 20.336], [5.07, 2.934, 24.405], [0.997, 3.189, 19.683], [7.255, 8.601, 19.519], [1.128, 8.189, 24.046], [1.122, 1.188, 24.04], [4.021, 6.46, 20.815], [3.711, 9.935, 22.934], [7.517, 6.432, 24.467], [8.955, 2.939, 22.932], [9.088, 6.303, 20.836], [10.327, 9.947, 24.427], [3.706, 2.935, 22.928], [-0.105, 10.662, 17.91], [0.272, 6.535, 16.648], [8.592, 10.798, 19.941], [7.764, 3.938, 17.675], [6.623, 5.674, 17.725], [6.368, 4.683, 24.034], [7.072, 1.436, 19.033], [8.964, 9.939, 22.946], [2.596, 8.187, 22.651], [5.196, 4.718, 20.385], [3.831, 3.082, 20.75], [6.432, 6.306, 20.377], [10.168, 0.536, 13.908], [9.084, 5.068, 18.629], [8.611, 10.63, 15.017], [5.627, 0.418, 14.987], [2.728, 4.262, 11.212], [1.43, 2.62, 16.932], [1.715, 0.203, 10.37], [4.55, 8.162, 18.495], [9.32, 1.995, 12.587], [8.246, 7.798, 17.178], [3.749, 1.585, 11.646], [5.428, 4.896, 15.245], [3.234, 9.934, 16.846], [8.99, 6.569, 15.814], [2.0, 7.992, 17.942], [7.451, 10.594, 17.341], [4.142, 3.403, 11.583], [6.274, 5.8, 13.782], [1.937, 3.596, 15.228], [8.46, 4.579, 15.823], [2.824, 0.626, 13.92], [4.738, 5.725, 16.888], [3.173, 9.83, 12.47], [7.068, 1.052, 15.692], [10.249, 9.291, 12.889], [4.17, 4.884, 18.634]]}, "run_times": ["melt and quench of 2 cells with the learned potential PET-MAD, 64 runs (170 atoms): 2,104 to 5,144 s each on 4 vCPUs (AMD EPYC, Intel Xeon).", "r²SCAN relaxation, 128 runs (170 atoms): 124 to 938 s each on 16 vCPUs (AMD EPYC, Intel Xeon).", "HSE06 single point, 3 runs (170 atoms): 432 to 1,078 s each on 16 vCPUs (AMD EPYC, Intel Xeon)."]}